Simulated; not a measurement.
{"formula": "MgTe", "space_group": "P6_3mc", "property": "barrier to an ion's migration", "of": {"ion": "Mg", "charge": 2, "mechanism": "interstitial", "path": "the easiest"}, "method": {"name": "r²SCAN+rVV10 in a supercell, on paths from nudged elastic bands in the learned potential PET-MAD", "program": "The DFT code, with UPET 0.3.1 and ASE 3.30 for the paths", "known_error": "For insulators' own interstitials we have compared only four barriers with measurements, and plain r²SCAN was 0.2 to 0.4 eV too low for F in three fluorites, and 0.06 for Ag in AgBr."}, "notes": ["The barrier is the least energy, above the lowest form of one isolated interstitial, at which the hops that were found join into an endless path. The energy to make the interstitial, its binding to other defects, and zero-point motion are left out.", "The supercell has 48 atoms and repeats every 11.8 Å, with the crystal's lattice held. The interstitial is made by adding Mg²⁺, against a uniform background charge, so no polaron goes with it.", "Fixed settings of the search for hops, unless a run says otherwise: BFGS relaxes the defect's forms to 0.015 eV/Å or for 150 steps, whichever comes first. A band starts with 5 to 9 images between its ends, and has springs of 1 eV/Å² and the improved tangent. FIRE moves it to 0.3 eV/Å or for 25 steps, and then, with its top image climbing and looser limits for the others, to 0.04 eV/Å or for 80 steps. A band that passes a resting place is split there. A top image that hasn't settled is then moved on its own, by BFGS. A hop is given up if its ends relax to other places, if over 0.12 eV/Å is left on its top image, or if an atom jumps over 2.2 Å between images. In a larger cell BFGS relaxes each form and saddle to 0.01 eV/Å or for 110 steps, with a saddle kept from moving along its band. Any band still running 120 minutes into the search is stopped, and so is any relaxation at 180 minutes.", "Fixed settings of DFT's correction of a hop: it takes up to 10 quasi-Newton steps, which start from the potential's force constants and move no atom over 0.2 Å. They end once the next is predicted to change the energy by under 0.02 eV, or 0.06 after the last that is allowed, and that change is added. A saddle whose first forces reach 0.15 eV/Å (rms) is also tested by a step off it.", "The values leave out spin–orbit coupling.", "The remaining notes are on the crystal's structure and ground state.", "The gap in r²SCAN+rVV10 is typically 20 to 30% too narrow, by our tests.", "With spin–orbit coupling a gap in r²SCAN+rVV10 is usually too narrow, so it needn't be nearer the real one than the gap without."], "caution": "Some of these results are doubtful; see the notes after them.", "values": {"barrier_eV": 0.54, "path_crosses_the_crystal": "in the ab plane", "hops_calculated_in_DFT": [{"between": "form A and form B", "length_Å": 1.43, "saddle_above_the_lowest_form_eV": 0.21}, {"between": "form B and form C", "atoms_move_by_Å": [2.55, 0.79], "saddle_above_the_lowest_form_eV": 0.54}, {"between": "form A and form A", "length_Å": 3.71, "direction": "along c", "saddle_above_the_lowest_form_eV": 0.7}, {"between": "form A and form C", "length_Å": 2.64, "saddle_above_the_lowest_form_eV": 0.74}, {"between": "form A and form B", "atoms_move_by_Å": [2.79, 2.55], "saddle_above_the_lowest_form_eV": 0.87}], "energy_above_the_lowest_form_eV": {"form A": 0.0, "form B": 0.2, "form C": 0.45}, "neighbours_of_the_ion_that_moves_farthest": {"at_the_limiting_saddle": "3 Te at 2.63 to 2.84 Å and 1 Mg at 2.93 Å", "nearest_other_atom_there": "Te at 3.76 Å", "nearest_Te_there_had_they_not_moved": "2.21 to 2.86 Å"}, "by_the_learned_potential_alone": {"barrier_without_size_correction_eV": 0.6, "energies_along_the_limiting_hop_without_size_correction_eV": [0.22, 0.29, 0.42, 0.55, 0.6, 0.54, 0.49], "limiting_hop_bows_by_Å": 0.0}}, "structure": {"cell": {"a": 4.559, "c": 7.426}, "sites": [["Mg", "2b", "1/3", "2/3", 0], ["Te", "2b", "1/3", "2/3", 0.3762]], "relaxed_in": "r²SCAN+rVV10", "starting_structure": "a measured one from the Crystallography Open Database"}, "ground_state": {"method": "r²SCAN+rVV10", "program": "dft", "energy_above_hull_meV_per_atom": 0, "magnetic_order": "none"}, "notes_on_the_results": {"notes": ["The potential's own values, the hops' lengths and the neighbours at the saddle come from structures that the learned potential PET-MAD relaxed and DFT didn't. The potential was trained on r²SCAN, and has no notion of charge.", "As the potential relaxes it in this supercell, without DFT, the interstitial can rest in several forms. Form A is at (0.00, 0.00, 0.15), with 6 Te at 2.98 to 3.23 Å and 3 Mg at 3.18 Å. Form B, which is 0.22 eV higher, is a pair of Mg atoms 3.50 Å apart, in place of one on a site of Mg. Form C, which is 0.49 eV higher, is at (0.67, 0.33, 0.20), with 4 Te at 2.65 to 2.80 Å and 4 Mg at 2.81 to 3.24 Å.", "For the limiting saddle, the other forms and 2 of the other saddles, DFT's energy is that of a structure which the potential relaxed and DFT didn't, since DFT's forces on it were already small.", "The barrier isn't corrected for the strain between the defect and its periodic copies, which is often worth 0.1 eV. The potential's correction, from a cell of 192 atoms (19.7 Å), wasn't applied, since its energies, on structures that it relaxed and DFT didn't, shift there against each other by up to 0.41 eV, which is more than strain would explain, so the cell's size may matter more than usual.", "On the potential's interstitial and saddle, r²SCAN+rVV10 found forces of 0.06 eV/Å (rms). Relaxing the interstitial in r²SCAN+rVV10 moved atoms by up to 0.06 Å. That took 1 step for the interstitial.", "Joining hops into one network in all three directions takes 0.70 eV, by a calculation that rests partly on structures which only the potential relaxed.", "In the supercell the potential has 0.60 eV for the saddle that limits its own easiest path, and on the same structures, with no atom moved, a second potential, PET-OMat, has 0.83 eV.", "The search follows a limited number of forms and hops, and can miss a lower path. Of 10 candidate hops, 7 were followed to a saddle, and 2 of those proved to be several hops in a row."]}, "run_times": {"this_property": ["The learned potential PET-MAD, relaxations and nudged elastic bands for an interstitial's hops (49 atoms, at least 7 paths, minima and saddles relaxed again with 193 atoms): 2.1 min on 16 vCPUs (Intel Xeon).", "The learned potential PET-MAD, finite-difference Hessian to precondition DFT's steps, 8 runs (49 atoms): 31 to 39 s each on 4 vCPUs (AMD EPYC), summing to 4.5 min.", "r²SCAN+rVV10 single point, 11 runs (49 atoms, 1 k-point, charged cell): 88 s to 3.4 min each on 4 vCPUs (AMD EPYC), summing to 22 min.", "Together these used 2.3 vCPU-hours."]}}